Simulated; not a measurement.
{"formula": "Ca6GaN5", "space_group": "P6_3/mcm", "property": "point defect", "of": {"defect": "interstitial N"}, "method": {"name": "HSE06 supercell at one k-point, with the atoms held where r²SCAN left them after a search in PBEsol, and corrected for its size", "program": "VASP 6.6.1, with our DFT code for the band gap and the permittivities, and pydefect 0.10.1 for the correction"}, "notes": ["Charges from +3 to −3 were calculated, in a supercell of 72 atoms whose images lie 10.9 Å apart. There, at one mean-value k-point, away from Γ, VASP relaxed 27 defect structures with PBEsol, and then, with r²SCAN, the best at each charge that the defect held. A relaxation stops, often at its first step in the second functional, once it is predicted to gain under 4 meV more in the first or 8 meV in the second, and that gain is counted. One that runs out of steps may have up to 50 meV left. The size correction (after Kumagai and Oba) uses a static permittivity of 13.4 to 14.7 by axis.", "Each charge's spin was chosen at a k-point that splits degenerate levels, and in PBEsol unless another came close there, so a higher one may be the true one. Only its likeliest places were calculated, so a lower one may have been missed. Only the nearest neighbours are listed, so longer bonds may be left out."], "caution": "Some of these results are doubtful; see the notes after them.", "values": {"host_band_gap_eV": 1.63, "stable_charges": [2, 1, 0], "transition_levels": [{"charges": "+2/+1", "above_valence_band_eV": 0.2, "below_conduction_band_eV": 1.43}, {"charges": "+1/0", "above_valence_band_eV": 1.59, "below_conduction_band_eV": 0.04}]}, "structure": {"cell": {"a": 6.287, "c": 12.131}, "sites": [["Ca", "12k", 0.4099, 0, 0.1228], ["Ga", "2a", 0, 0, 0.25], ["N", "4d", "1/3", "2/3", 0], ["N", "6g", 0.7036, 0, 0.25]], "relaxed_in": "r²SCAN", "starting_structure": "a calculated one from the Materials Project"}, "ground_state": {"method": "r²SCAN", "program": "our DFT code", "energy_above_hull_meV_per_atom": 0, "magnetic_order": "none"}, "notes_on_the_results": {"notes": ["VASP then ran HSE06 on seven of the defect's structures and on the perfect cell, with the atoms held. Those are the states that were stable in r²SCAN or might become so, and the hybrid hasn't tested any other charge. The valence-band top is the perfect cell's highest level, moved by r²SCAN's step from its k-point to the true top, and the gap of 1.6 eV is HSE06's by our DFT code.", "As the Fermi level rises through the gap, the defect's charge goes from +2 to +1, then 0. (+2/+1) lies 0.20 eV above the valence-band top and 1.43 eV below the conduction-band bottom. (+1/0) lies 1.59 eV above the valence-band top and 0.04 eV below the conduction-band bottom. No negative state was found to be stable in the gap (though the crossing (0/−1) lies only 0.32 eV inside the conduction band).", "Counting from the valence-band top, the study from r²SCAN's energies, in the same gap, has (+3/+2) at 0.03 eV; (+2/+1) at 0.38 eV; (+1/0) at 1.52 eV.", "At a charge of 0, with one unpaired electron and 84% of the atoms' spin on two N, it has 1 N at 1.33 Å. At a charge of +1, with two unpaired electrons and 84% of the atoms' spin on two N, it has 1 N at 1.27 Å. At a charge of +2, with one unpaired electron and 86% of the atoms' spin on two N, it has 1 N at 1.21 Å.", "At a charge of +3, HSE06 leaves a force of 1.6 eV/Å, net of any in the perfect cell, on an atom of a localised state that misses being stable by 0.33 eV, so that state might gain up to some tenths of an eV by relaxing.", "That near the valence-band top, and at so high a charge, (+2/+1) may not lie in the gap at all, given the error of the correction for the cell's size.", "In the study in r²SCAN, the last hole at a charge of +2 is bound hardly more deeply, if at all, than one that traps itself in the perfect crystal, which gains 0.24 eV with its self-interaction avoided. So it may belong or pass to the host, and that charge may not be stable.", "The remaining notes are on the crystal's structure and ground state.", "At its size, the gap in r²SCAN is typically 20 to 40% too narrow, by our tests, and can be under half the real one."], "on_the_method": {"known_error": "This sort of defect wasn't checked systematically, but donors' levels deeper than 0.1 eV were 0.3 eV from measured ones on average, and anion vacancies' 0.5 eV."}}, "run_times": {"this_property": ["Our DFT code, r²SCAN single point (24 atoms, 32 k-points): 11 s on 4 vCPUs (AMD EPYC).", "Our DFT code, HSE06 single point with band energies (24 atoms, 75 k-points, bands at 1 k-point): 2.5 min on 16 vCPUs (AMD EPYC).", "Our DFT code, r²SCAN single point with band energies (24 atoms, 75 k-points, bands at 4 k-points): 15 s on 4 vCPUs (AMD EPYC).", "Our DFT code, r²SCAN DFPT Γ-point phonons, permittivity and Born charges with their ground state (24 atoms, 75 k-points, further k-points of its own for the field's response): 82 s on 16 vCPUs (AMD EPYC).", "pydefect, finite-size charge corrections, 37 runs: 2 to 3 s each on 4 vCPUs (AMD EPYC), summing to 82 s.", "Its runs, timed or not, include those on the perfect crystal, and the semilocal search for the defect's structures."]}}